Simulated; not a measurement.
{"formula": "CuGaO2", "space_group": "R-3m", "property": "relaxed structure and ground state", "method": {"name": "LDA", "program": "dft", "in_general": "The crystal is relaxed with density functional theory in a plane-wave PAW code, using LDA, the local density approximation, with spin. DFT starts from a learned potential's guess (PET-MAD or PET-OMat) where that lies near the starting structure, and from the starting structure too where the guess goes far. A few collinear magnetic orders are tried wherever a moment survives, and the relaxation keeps the starting symmetry unless such an order lowers it. All this is at 0 K, for perfectly ordered crystals, without zero-point energy, spin–orbit coupling, a Hubbard U or long-range dispersion forces.", "caveats": ["Its PAW files were made for PBE, and in tests two programs' LDA formation energies typically differed by 0.01 eV per atom, and by 0.02 in oxides."]}, "values": {"volume_Å3_per_atom": 10.53, "density_g_per_cm3": 6.52, "formation_energy_eV_per_atom": -1.585, "band_gap_eV": 1.18, "least_direct_gap_eV": 1.91, "magnetic_order": "none"}, "structure": {"cell": {"a": 2.936, "c": 16.923}, "sites": [["Cu", "3a", 0, 0, 0], ["Ga", "3b", 0, 0, 0.5], ["O", "6c", 0, 0, 0.1074]], "relaxed_in": "LDA", "starting_structure": "a calculated one from the Materials Project", "before_relaxation": {"space_group": "R-3m", "cell": {"a": 2.971, "c": 17.187}, "sites": [["Cu", "3a", 0, 0, 0], ["Ga", "3b", 0, 0, 0.5], ["O", "6c", 0, 0, 0.1078]]}}, "notes_on_the_results": {"notes": ["Relaxed CuGaO₂: space group R-3m, 4 atoms in the primitive cell, 10.53 Å³ per atom, 6.52 g/cm³", "Neighbours: Cu has 2 O at 1.82 Å (180° apart) and 6 Cu at 2.94 Å. Ga has 6 O at 1.97 Å [GaO₆ octahedron, angles 84 to 96°]. O has 1 Cu at 1.82 Å and 3 Ga at 1.97 Å. The shortest Ga–Ga distance is 2.94 Å and Cu–Ga 3.29 Å.", "Formation energy: −1.585 eV per atom, from fcc Cu (space group Fm-3m), α-Ga (space group Cmce) and O₂ molecules.", "Magnetism: no moments. No lower state came from starting with parallel or opposed spins.", "Band gap (LDA): 1.18 eV, indirect, from the zone-boundary point k = (0, 0.5, 1) to Γ. The least direct gap is 1.91 eV, at Γ. Here k is in the reciprocal axes of the conventional cell."]}, "run_times": {"this_calculation": ["The learned potential PET-MAD, first guess at the structure, which DFT may not use (4 atoms): 10 s on 4 vCPUs (AMD EPYC).", "LDA single point, 5 runs: from 2 s (4 atoms, 200 k-points, light settings) to 5 s (8 atoms, 100 k-points, spin-polarised, light settings) on 4 vCPUs (AMD EPYC), summing to 16 s.", "LDA relaxation (4 atoms, 256 k-points, 5 steps): 6 s on 4 vCPUs (AMD EPYC).", "LDA single point with band energies, 2 runs (4 atoms, 256 k-points): 3 s (bands at 17 k-points) and 4 s (bands at 155 k-points) on 4 vCPUs (Intel Xeon).", "Together these used 2.6 vCPU-minutes."]}}